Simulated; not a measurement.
{"formula": "Ba3LaSn2O9", "space_group": "P-3m1", "property": "magnetic ordering temperature, exchange couplings and magnons", "method": {"name": "r²SCAN linear response, with a classical Monte Carlo", "program": "The DFT code and UppASD 6.0.2"}, "notes": ["These values belong to the calculated collinear order, which may well not be the real one, and another order would have others.", "The spins are turned slightly, with all the electrons free to relax, and the energy is mapped on E = −Σ J e·e over pairs of unit vectors, so a positive J favours parallel spins.", "The Curie–Weiss temperature is much rougher than an ordering temperature, and can have the wrong sign where couplings compete.", "A coupling's neighbours are the number of such pairs that an atom of its first site has, on average.", "An element's sites are numbered as they come in the structure.", "The values leave out spin–orbit coupling.", "The remaining notes are on the crystal's structure and ground state.", "r²SCAN can give a metal moments that are too large, or that the real one lacks, and can choose the wrong order."], "caution": "Some of these results are doubtful; see the notes after them.", "values": {"curie_temperature_K": 67, "mean_field_temperature_K": 86, "curie_weiss_temperature_K": 86, "model_keeps_the_order": true, "magnon_bandwidth_meV": 521, "mean_spins_with_what_they_induce_μB": {"O1": 0.08, "O2": 0.13}, "chief_couplings": [{"pair": "O2–O2", "distance_Å": 2.87, "neighbours": 2, "J_meV": 2.64}, {"pair": "O2–O2", "distance_Å": 3.18, "neighbours": 2, "J_meV": 1.85}, {"pair": "O2–O2", "distance_Å": 3.39, "neighbours": 2, "J_meV": 1.68}, {"pair": "O2–O2", "distance_Å": 4.65, "neighbours": 1, "J_meV": 1.68}, {"pair": "O1–O2", "distance_Å": 2.9, "neighbours": 4, "J_meV": 1.48}, {"pair": "O1–O2", "distance_Å": 4.13, "neighbours": 2, "J_meV": 1.95}, {"pair": "O1–O2", "distance_Å": 4.24, "neighbours": 4, "J_meV": 1.01}, {"pair": "O1–O1", "distance_Å": 3.02, "neighbours": 4, "J_meV": 0.66}]}, "structure": {"cell": {"a": 6.044, "c": 7.544}, "sites": [["Ba", "1a", 0, 0, 0], ["Ba", "2d", "1/3", "2/3", 0.3191], ["La", "1b", 0, 0, 0.5], ["Sn", "2d", "1/3", "2/3", 0.8436], ["O", "3e", 0.5, 0, 0], ["O", "6i", 0.1751, 0.8249, 0.6892]], "relaxed_in": "r²SCAN", "starting_structure": "a calculated one from the Alexandria database"}, "ground_state": {"method": "r²SCAN", "program": "dft", "energy_above_hull_meV_per_atom": 93, "magnetic_order": "ferromagnetic", "kind_of_order_is_decided_in_this_method": false}, "notes_on_the_results": {"notes": ["No d or f shell in it has a moment of over 0.25 μB, so the model takes the atoms with the largest moments for its spins. Such moments needn't act as rigid spins, so its temperatures may be far off.", "An oxide or a halide without a gap is often a false metal, whose couplings can be far from the real crystal's.", "In this calculation it is a metal.", "All of one atom's couplings add up to: O1 +15.0, O2 +24.6 meV. The model fades them out between 12 and 24 Å, and each sum is of the faded ones, though the chief couplings are given whole.", "In the model this order is stable against every small turn, so no spiral, canting or other order lies lower.", "Moments this small change their size as they turn, which the model leaves out, so the temperatures may be wrong by a factor of two or more. Couplings that oppose this order cancel 31% of those that favour it. The Monte Carlo's figure is sensitive to errors in that share.", "The magnons are from linear spin-wave theory without anisotropy, and the stiffness D of ħω = Dq² is 780 meV Å². That is an exchange stiffness A of 1.3 pJ/m. But the long waves depend too much on distant couplings for that to be given as a value. The higher magnons would be broadened by the electrons' spin flips. The model holds these small moments at a fixed size, so its magnons may be far off.", "The response is on a k-mesh of 448 points, with a smearing of 0.1 eV.", "A metal's distant couplings converge slowly. In our test on 142 metals of up to 16 atoms, by the force theorem, a k-mesh 1.5 times as fine, with the couplings faded out by 36 Å, changed the mean-field temperature by a median 1%. It changed those stiffnesses and magnon speeds that we would give as values by a median 3%, and one in ten by over 14%, and it reversed the order's stability against small turns in 9 of the metals.", "The remaining notes are on the crystal's structure and ground state.", "The magnetic order is undecided, since a rougher run with opposed spins, which are slight within the atomic spheres, ended near or below parallel spins and wasn't followed up.", "The ground state's Fermi level lies about 0.1 eV below a gap of about 3.4 eV, with 1 hole between them for every 15 atoms. The crystal's carriers and moments are those of holes in its anions' p bands. A functional without exact exchange spreads such holes too far, and so can a hybrid on the same symmetric structure. A real crystal would probably trap them, on single anions or in bonds between two, and not be a magnetic metal."]}, "run_times": {"this_property": ["r²SCAN single point (15 atoms, 100 k-points, spin-polarised, light settings): 16 s on 4 vCPUs (Intel Xeon).", "r²SCAN single point with exchange couplings (15 atoms, 448 k-points, spin-polarised): 12 min on 8 vCPUs (Intel Xeon).", "UppASD, classical Heisenberg Monte Carlo temperature scan with the model's ground state and spin waves (9 spins and 9,837 couplings per cell, supercells of some thousands of spins): 5.0 min on 4 vCPUs (AMD EPYC).", "Together these used 1.9 vCPU-hours."]}}